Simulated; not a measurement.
{"formula": "Na4VO4(OH)", "space_group": "Pnma", "property": "lattice thermal conductivity", "of": {"temperature_K": 600}, "method": {"name": "the phonons' Boltzmann equation with three-phonon, four-phonon and isotope scattering, and wave-like tunnelling between branches, on forces from r²SCAN", "program": "The DFT code, phono3py 4.13 and FourPhonon 1.3, with our own scripts for the force constants", "known_error": "In our tests near 300 K, some in PBEsol, crystals that were too anharmonic for this method or had imaginary modes came out at 0.3 to 4 times the measured value."}, "notes": ["The crystal is taken as perfectly ordered, and any mixing of its elements on one kind of site, as in a solid solution, would usually lower the conductivity, and greatly if their masses differ widely.", "An element's sites are numbered in the order in which the structure lists them.", "Wavevectors q are in the reciprocal axes of the conventional cell.", "The remaining notes are on the crystal's structure and ground state.", "In a chromate or an alkali metal's vanadate, the gap in r²SCAN can be too wide, as four were by 15 to 23% in our tests."], "caution": "Some of these results are doubtful; see the notes after them.", "structure": {"cell": {"a": 8.913, "b": 7.411, "c": 8.258}, "sites": [["Na", "4a", 0, 0, 0], ["Na", "4c", 0.1271, 0.25, 0.2567], ["Na", "8d", 0.1277, 0.5138, 0.6527], ["V", "4c", 0.3624, 0.25, 0.8512], ["O", "4c", 0.0159, 0.25, 0.5207], ["O", "4c", 0.2052, 0.25, 0.9689], ["O", "4c", 0.3817, 0.25, 0.3447], ["O", "8d", 0.1291, 0.5601, 0.234], ["H", "4c", 0.3304, 0.25, 0.4474]], "relaxed_in": "r²SCAN", "starting_structure": "a calculated one from the Materials Project"}, "values": {"conductivity_W_per_m_K": null}, "ground_state": {"method": "r²SCAN", "program": "dft", "energy_above_hull_meV_per_atom": 0, "magnetic_order": "none"}, "notes_on_the_results": {"notes": ["The conductivity isn't settled, since at 600 K the calculated widths of its phonons are on average 41.9% of their frequencies, counting none as over 100%, and we trust this perturbation theory only up to 8%. Without four-phonon scattering, whose calculated rates are unsure once they are so high, the mean width would be 12.7%. The fitted force constants give no imaginary phonon.", "The solution itself came to 0.93 W/(m K), as a mean over directions. That and the figures below may be far off, and count as no values. In our tests, crystals that were too anharmonic mostly came out at 0.4 to 0.9 times their measured conductivities, but CuI at 4 times. The force constants were fitted to the forces in 36 randomly displaced supercells, with Born charges found by perturbation theory with r²SCAN.", "By direction, the solution came to 0.87 W/(m K) along a, 0.80 along b and 1.13 along c.", "The heat capacity is 3.02 MJ/(m³ K). In displacements as large as classical thermal motion's, the cubic forces are 28% of the harmonic ones. The strongest bonds set that figure, which says little of a loosely held atom. Over all the modes, most of which carry little heat, the phonons' widths are on average 41.9% of their frequencies, and would be 12.7% without four-phonon scattering. Four-phonon collisions make 51% of the scattering of those that carry the heat.", "Half of the heat is carried by phonons below 53 cm⁻¹, and nine tenths below 362, in a spectrum that reaches 3776 and whose widest gap runs from 920 to 3774. Half is carried by free paths of over 0.70 nm, in modes that hold 0.42% of the heat capacity. Half is carried by phonons that are faster than 2.5 km/s, and half by those that live longer than 0.32 ps. These medians follow whichever modes still carry the heat, so more scattering can raise them.", "By frequency, in steps of 100 cm⁻¹ from zero, the shares of the heat are 61, 15, 10, 6, 1, 0, 0, 0 and 6%, with 1% above 900. By branch, counted from the lowest at each wavevector, the first 6 carry 15, 31, 8, 1, 0 and 1%, and the other 126 together 44%.", "These are the 8 modes with the largest shares of the heat on this mesh of 125 wavevectors, each with its number of equivalent wavevectors, its frequency, speed and lifetime, and their joint share: branch 2 at q = (0, 1/5, 0), ×2, 31 cm⁻¹, 3.4 km/s, 3.0 ps, 8.9%; branch 2 at q = (0, 0, 1/5), ×2, 25 cm⁻¹, 3.1 km/s, 2.4 ps, 5.3%; branch 2 at q = (1/5, 1/5, 0), ×4, 37 cm⁻¹, 3.0 km/s, 1.2 ps, 4.6%; branch 3 at q = (0, 1/5, 0), ×2, 53 cm⁻¹, 4.9 km/s, 0.55 ps, 3.5%; branch 1 at q = (1/5, 1/5, 0), ×4, 37 cm⁻¹, 3.0 km/s, 0.89 ps, 3.3%; branch 2 at q = (1/5, 0, 1/5), ×4, 35 cm⁻¹, 3.0 km/s, 0.92 ps, 3.1%; branch 2 at q = (0, 1/5, 1/5), ×4, 39 cm⁻¹, 2.7 km/s, 0.89 ps, 2.7%; branch 1 at q = (0, 1/5, 0), ×2, 31 cm⁻¹, 3.2 km/s, 0.87 ps, 2.3%. The modes nearest Γ also stand for the longer waves that the mesh misses, so their shares, and those of the lowest frequencies, depend on the mesh. The four-phonon rates are sampled at random, so the lifetime and share of a mode that is scattered mostly that way can be far off.", "It would be 25% higher without four-phonon scattering, the same with one isotope of each element, and the same by relaxation times. Tunnelling between modes gives 90% of it, or 0.84 W/(m K), which is left out of the shares of the heat above. In grains of 100 nm, whose walls scatter every phonon, it is 0.93 W/(m K), or 100% as much. That includes 0.84 W/(m K) of tunnelling, which was calculated again with the walls' scattering added to the modes' widths. Of the heat in those grains, tunnelling aside, half is carried below 53 cm⁻¹ and nine tenths below 365, and the lowest three branches carry 53%. With tunnelling, the conductivity within such a grain is 0.87 W/(m K) along a, 0.80 along b and 1.13 along c. Tunnelling isn't calculated again for the mean values without four-phonon scattering and with one isotope of each element, but is held at 0.84 W/(m K).", "By the fitted force constants, the lowest optical mode at Γ is 56 cm⁻¹, moving the atoms mostly along a, with 53% of its kinetic energy on O (28% on O2 and 17% on O1), 28% on V and 19% on Na (17% on Na3); and the lowest mode of the waves that double the cell, at q = (1/2, 0, 0), is 46 cm⁻¹, moving the atoms mostly along c, with 39% of its kinetic energy on Na (20% on Na3 and 12% on Na1), 37% on O (13% on O4 and 11% on O2) and 24% on V. A mode can be low because its atoms are heavy, so these shares needn't show which atom is held most loosely.", "At 600 K its phonons are strongly damped. Heat then also shifts their frequencies, which is left out, and can change the value by a third or more. The widths and the four-phonon share may be too high, and the conductivity too low, since the crystal has stiff bonds, with phonons up to 3776 cm⁻¹, and where such bonds swing, as in a molecular ion, this method can overstate four-phonon scattering. Hydrogen's zero-point motion is large, and its effect on the force constants is left out. In our test, r²SCAN gave LiH 1.5 times its measured conductivity, and NaH 3 times a pressed pellet's.", "A separate calculation of its harmonic spectrum, by frozen waves, found no imaginary mode at its own wavevectors."]}, "run_times": {"this_property": ["Drawing of randomly displaced supercells: 3 s on 4 vCPUs (AMD EPYC).", "r²SCAN single point, 40 runs: from 7 s (132 atoms, 2 k-points) to 37 s (220 atoms, 4 k-points) on 16 vCPUs, summing to 12 min.", "r²SCAN DFPT permittivity and Born charges with their ground state (44 atoms, 3×3×3 k-mesh, further k-points of its own for the field's response): 18 s on 16 vCPUs (AMD EPYC).", "phono3py and FourPhonon, phonon Boltzmann transport with three-phonon scattering and randomly sampled four-phonon processes, after a fit of force constants to given forces (44 atoms, 125 three-phonon q-points): 9.2 min on 16 vCPUs (AMD EPYC).", "Together these used 5.8 vCPU-hours."]}}